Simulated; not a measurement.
{"formula": "La2PdZn5", "space_group": "Cmcm", "property": "plasma frequency and Fermi velocity", "method": {"name": "r²SCAN", "program": "The DFT code and BoltzTraP2 26.3.1", "known_error": "In our tests on 28 metals, its plasma frequencies missed the measured ones by 13% in the median and were mostly too high, most of all in the magnets Fe and FeSn, at 1.7 and 2.6 times the measured."}, "notes": ["BoltzTraP2 interpolated the bands from 833 irreducible k-points. The sums over the Fermi surface are at 300 K, without spin–orbit coupling. The plasma frequency is Drude's, unscreened. All electrons are taken to have one mean free path λ, which isn't calculated. Correlations that make electrons heavier are left out."], "structure": {"cell": {"a": 4.346, "b": 16.514, "c": 9.073}, "sites": [["La", "4a", 0, 0, 0], ["La", "4c", 0, 0.1942, 0.25], ["Pd", "4c", 0, 0.5552, 0.25], ["Zn", "4c", 0, 0.3991, 0.25], ["Zn", "8f", 0, 0.1862, 0.6119], ["Zn", "8f", 0, 0.3458, 0.5153]], "relaxed_in": "r²SCAN", "starting_structure": "a calculated one from the Alexandria database"}, "values": {"plasma_frequency_eV": 2.89, "rms_fermi_velocity_1e5_m_per_s": 3.27, "resistivity_times_mean_free_path_1e-16_ohm_m2": 21.6, "lowest_plasma_frequency_eV": 2.29, "highest_plasma_frequency_eV": 3.67, "resistivity_times_mean_free_path_along_best_axis_1e-16_ohm_m2": 14.3, "resistivity_times_mean_free_path_along_worst_axis_1e-16_ohm_m2": 31.4}, "ground_state": {"method": "r²SCAN", "program": "dft", "energy_above_hull_meV_per_atom": 29, "magnetic_order": "none"}, "notes_on_the_results": {"notes": ["The plasma frequency is 3.67 eV along a, 2.53 along c and 2.29 along b, with a root mean square of 2.89. On their own k-mesh, these sums have 0.61 states per eV and atom at the Fermi level.", "The resistivity times λ is 14.3 × 10⁻¹⁶ Ω m² along a, 26.8 along c and 31.4 along b, with a harmonic mean of 21.6."]}, "run_times": {"this_property": ["r²SCAN single point with band energies, 7 runs (16 atoms, 160 k-points): from 18 s (bands at 64 k-points) to 55 s (bands at 320 k-points) on 16 vCPUs (AMD EPYC), summing to 4.4 min.", "BoltzTraP2, band interpolation and Boltzmann transport, 4 runs (16 atoms, 10 bands): from 3 s (64 irreducible k-points) to 7 s (833 irreducible k-points) on 4 vCPUs (AMD EPYC), summing to 18 s.", "Together these used 71 vCPU-minutes."]}}